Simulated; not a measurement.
{"formula": "YNi3Al2", "space_group": "P6/mmm", "property": "relaxed structure and formation energy", "method": {"name": "r²SCAN", "program": "dft", "known_error": "On alloys and other crystals with few anions or none in our tests, it missed measured formation enthalpies by 0.05 eV per atom and volumes by 1.5% on average. Its competing phases and elements may have used any of our builds. Put on one zero, their energies agreed within 0.13 meV per atom in nine of ten, but about one magnetic run in fifty ended in another state."}, "notes": ["A learned potential took the relaxation's first steps, and DFT finished it. No distortion of lower symmetry was looked for, except any that an order of spins or orbitals brings, so the crystal may be unstable against one.", "The hull is built from a list of measured and predicted phases of these elements, in the same method. Most of those were relaxed by a learned potential and then loosely by DFT, which in a few left the potential's cell as it was.", "In our tests the cohesive energies of 22 transition metals missed by 0.4 eV per atom on average, and a compound carries its elements' errors in proportion.", "The states at the Fermi level are averaged over about 0.1 eV.", "A label such as Y1 counts that element's sites, in the structure's order.", "The formation energy is relative to hcp Y (ferromagnetic in r²SCAN, unlike the real metal; the moments lower that metal by about 40 meV per Y atom), ferromagnetic fcc Ni and fcc Al."], "structure": {"cell": {"a": 8.884, "c": 3.881}, "sites": [["Y", "1a", 0, 0, 0], ["Y", "2d", "1/3", "2/3", 0.5], ["Ni", "3f", 0.5, 0, 0], ["Ni", "6l", 0.1795, 0.359, 0], ["Al", "6k", 0.3168, 0, 0.5]], "relaxed_in": "r²SCAN", "before_relaxation": {"source": "a guess, made by putting other elements into another crystal's structure, and relaxing or resizing it with learned potentials", "space_group": "P6/mmm", "cell": {"a": 8.89, "c": 3.876}, "sites": [["Y", "1a", 0, 0, 0], ["Y", "2d", "1/3", "2/3", 0.5], ["Ni", "3f", 0.5, 0, 0], ["Ni", "6l", 0.1796, 0.3592, 0], ["Al", "6k", 0.3166, 0, 0.5]]}}, "values": {"formation_energy_eV_per_atom": -0.612, "energy_above_hull_meV_per_atom": 0, "cohesive_energy_eV_per_atom": 4.82, "band_gap_eV": 0.0, "states_at_fermi_level_per_eV_per_atom": 0.49, "unenhanced_sommerfeld_coefficient_mJ_per_K2_per_mol_of_atoms": 1.16, "density_g_per_cm3": 5.99, "volume_Å3_per_atom": 14.74, "magnetic_order": "none", "dimensions_of_bonding": 3, "is_polar": false, "nearest_neighbours_Å": {"Ni–Al": 2.42, "Ni–Ni": 2.47, "Y–Ni": 2.76, "Y–Al": 3.04}, "neighbours": {"Y1": "6 Ni at 2.76 Å and 12 Al at 3.42 Å", "Y2": "6 Al at 3.04 Å and 12 Ni (6 at 3.06 and 6 at 3.22 Å)", "Ni1": "4 Ni at 2.47 Å, 4 Al at 2.53 Å and 4 Y at 3.22 Å", "Ni2": "4 Al at 2.42 Å, 4 Ni (2 at 2.47 and 2 at 2.76 Å) and 3 Y (1 at 2.76 and 2 at 3.06 Å)", "Al": "6 Ni (4 at 2.42 and 2 at 2.53 Å), 2 Al at 2.81 Å and 4 Y (2 at 3.04 and 2 at 3.42 Å) [1 more Al at 3.25 Å]"}, "shortest_distances_of_other_pairs_Å": {"Y–Y": 3.88}, "lowest_mixture_of_other_formulas": [{"formula": "Y3Ni6Al2", "space_group": "Im-3m", "share_of_atoms": 0.524, "formation_energy_eV_per_atom": -0.528, "structure_is_from": "the Materials Project"}, {"formula": "NiAl", "space_group": "Pm-3m", "share_of_atoms": 0.333, "formation_energy_eV_per_atom": -0.676, "structure_is_from": "the Materials Project"}, {"formula": "YNi2Al3", "space_group": "P6/mmm", "share_of_atoms": 0.143, "formation_energy_eV_per_atom": -0.686, "structure_is_from": "the Materials Project"}], "energy_above_that_mixture_meV_per_atom": -12}, "notes_on_the_results": {"notes": ["Another structure of this formula, one built by analogy with a form of PrNi₃Al₂, in space group P6/mmm too but with its atoms arranged differently, lies 14 meV per atom above the crystal.", "The relaxed crystal is itself among the listed phases, one built by analogy with a form of YNi₃Ga₂.", "No lower state came from starting with parallel spins."]}, "run_times": {"relaxation_and_ground_state": ["The learned potential PET-OMat, first guess at the structure, which DFT may not use (18 atoms): 8 s on 4 vCPUs (AMD EPYC).", "r²SCAN single point, 4 runs (18 atoms): from 11 s (144 k-points, light settings) to 25 s (144 k-points, spin-polarised, light settings) on 4 vCPUs (Intel Xeon), summing to 82 s.", "r²SCAN single point (18 atoms, 468 k-points): 11 s on 16 vCPUs (AMD EPYC).", "r²SCAN relaxation (18 atoms, 250 k-points, 4 steps): 11 s on 16 vCPUs (AMD EPYC).", "r²SCAN single point with band energies (18 atoms, 250 k-points, bands at 108 k-points): 17 s on 16 vCPUs (AMD EPYC).", "Together these used 16 vCPU-minutes."]}}